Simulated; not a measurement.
{"formula": "Sc6TaO12", "space_group": "R-3", "property": "shifts of the vibrations at Γ with pressure", "method": {"name": "harmonic modes at Γ, from force constants by displacements in r²SCAN, in cells with 2% less and more volume, with the shape and atoms relaxed, in the same magnetic order", "program": "The DFT code, with our own scripts for the modes and their slopes", "known_error": "In our only test on a metal, Sb, the slope was nearly twice the measured one, while in 14 insulators without moments, half of 62 measured slopes, all under 10 cm⁻¹ per GPa, were met within 0.4."}, "notes": ["A Grüneisen parameter is −d ln ν/d ln V, and a slope is that times the frequency over the bulk modulus, both at zero pressure and 0 K.", "In our tests, two codes' Grüneisen parameters differed by up to 0.15 for lines above 170 cm⁻¹, and mostly by up to 0.4 for those from 90 to 150, and none under 90 was compared. For a line near 90 cm⁻¹ that pressure softens fast, they were −5.9 and −4.4.", "In our tests on 20 non-magnetic metals in r²SCAN, 1.5 times the k-points along each axis changed the highest line's Grüneisen parameter by 3% or less in 18, and by 10 and 14% in the other two.", "The k-points can move a metal's low modes far: in our tests a denser mesh raised one by half in one metal, and made a large imaginary one real in another.", "The values leave out spin–orbit coupling.", "The remaining notes are on the crystal's structure and ground state.", "r²SCAN can give a metal moments that are too large, or that the real one lacks, and can choose the wrong order."], "caution": "Some of these results are doubtful; see the notes after them.", "values": {"highest_mode_slope_cm-1_per_GPa": 7.2, "highest_mode_gruneisen_parameter": 1.47, "least_gruneisen_parameter_of_modes_from_50_cm-1": null, "modes": [{"frequency_cm-1": 115, "symmetry": "Eu", "allowed_in": "infrared", "gruneisen_parameter": null, "slope_cm-1_per_GPa": null, "kinetic_energy_and_motion": "Sc 34%, Ta 33%, O 32%"}, {"frequency_cm-1": 120, "symmetry": "Ag", "allowed_in": "Raman", "gruneisen_parameter": null, "slope_cm-1_per_GPa": null, "kinetic_energy_and_motion": "Sc 81%, O 19%"}, {"frequency_cm-1": 152, "symmetry": "Au", "allowed_in": "infrared", "gruneisen_parameter": 2.7, "slope_cm-1_per_GPa": 2.6, "kinetic_energy_and_motion": "Ta 61%, O 25%"}, {"frequency_cm-1": 156, "symmetry": "Eg", "allowed_in": "Raman", "gruneisen_parameter": -0.4, "slope_cm-1_per_GPa": -0.4, "kinetic_energy_and_motion": "Sc 73%, O 27%"}, {"frequency_cm-1": 164, "symmetry": "Au", "allowed_in": "infrared", "gruneisen_parameter": -0.1, "slope_cm-1_per_GPa": -0.1, "kinetic_energy_and_motion": "Sc 78%, O 17%"}, {"frequency_cm-1": 165, "symmetry": "Eu", "allowed_in": "infrared", "gruneisen_parameter": -0.6, "slope_cm-1_per_GPa": -0.6, "kinetic_energy_and_motion": "O 48%, Sc 28%, Ta 24%"}, {"frequency_cm-1": 202, "symmetry": "Ag", "allowed_in": "Raman", "gruneisen_parameter": null, "slope_cm-1_per_GPa": null, "kinetic_energy_and_motion": "Sc 72%, O 28%"}, {"frequency_cm-1": 221, "symmetry": "Eg", "allowed_in": "Raman", "gruneisen_parameter": 2.86, "slope_cm-1_per_GPa": 4.0, "kinetic_energy_and_motion": "Sc 78%, O 22%"}, {"frequency_cm-1": 226, "symmetry": "Eu", "allowed_in": "infrared", "gruneisen_parameter": -2.88, "slope_cm-1_per_GPa": -4.1, "kinetic_energy_and_motion": "Sc 72%, O 27%"}, {"frequency_cm-1": 254, "symmetry": "Au", "allowed_in": "infrared", "gruneisen_parameter": 0.95, "slope_cm-1_per_GPa": 1.5, "kinetic_energy_and_motion": "O 62%, Sc 35%"}, {"frequency_cm-1": 258, "symmetry": "Ag", "allowed_in": "Raman", "gruneisen_parameter": 0.24, "slope_cm-1_per_GPa": 0.4, "kinetic_energy_and_motion": "Sc 84%, O 16%"}, {"frequency_cm-1": 269, "symmetry": "Eg", "allowed_in": "Raman", "gruneisen_parameter": 2.62, "slope_cm-1_per_GPa": 4.5, "kinetic_energy_and_motion": "O 59%, Sc 41%"}, {"frequency_cm-1": 277, "symmetry": "Eu", "allowed_in": "infrared", "gruneisen_parameter": null, "slope_cm-1_per_GPa": null, "kinetic_energy_and_motion": "Sc 65%, O 24%"}, {"frequency_cm-1": 286, "symmetry": "Ag", "allowed_in": "Raman", "gruneisen_parameter": null, "slope_cm-1_per_GPa": null, "kinetic_energy_and_motion": "O 59%, Sc 41%"}, {"frequency_cm-1": 300, "symmetry": "Eg", "allowed_in": "Raman", "gruneisen_parameter": -2.37, "slope_cm-1_per_GPa": -4.5, "kinetic_energy_and_motion": "O 52%, Sc 48%"}, {"frequency_cm-1": 317, "symmetry": "Eu", "allowed_in": "infrared", "gruneisen_parameter": 2.52, "slope_cm-1_per_GPa": 5.1, "kinetic_energy_and_motion": "O 78%, Sc 22%; stretches Sc–O"}, {"frequency_cm-1": 326, "symmetry": "Au", "allowed_in": "infrared", "gruneisen_parameter": 1.71, "slope_cm-1_per_GPa": 3.5, "kinetic_energy_and_motion": "Sc 60%, O 39%"}, {"frequency_cm-1": 341, "symmetry": "Au", "allowed_in": "infrared", "gruneisen_parameter": 1.62, "slope_cm-1_per_GPa": 3.5, "kinetic_energy_and_motion": "O 69%, Sc 31%; stretches Sc–O"}, {"frequency_cm-1": 354, "symmetry": "Eg", "allowed_in": "Raman", "gruneisen_parameter": -0.22, "slope_cm-1_per_GPa": -0.5, "kinetic_energy_and_motion": "O 58%, Sc 42%; stretches Sc–O"}, {"frequency_cm-1": 362, "symmetry": "Ag", "allowed_in": "Raman", "gruneisen_parameter": 0.87, "slope_cm-1_per_GPa": 2.0, "kinetic_energy_and_motion": "O 91%"}, {"frequency_cm-1": 371, "symmetry": "Eu", "allowed_in": "infrared", "gruneisen_parameter": 1.08, "slope_cm-1_per_GPa": 2.5, "kinetic_energy_and_motion": "O 89%; stretches Sc–O"}, {"frequency_cm-1": 387, "symmetry": "Au", "allowed_in": "infrared", "gruneisen_parameter": 1.91, "slope_cm-1_per_GPa": 4.7, "kinetic_energy_and_motion": "O 96%; stretches Sc–O"}, {"frequency_cm-1": 396, "symmetry": "Eg", "allowed_in": "Raman", "gruneisen_parameter": null, "slope_cm-1_per_GPa": null, "kinetic_energy_and_motion": "O 89%; stretches Sc–O"}, {"frequency_cm-1": 407, "symmetry": "Au", "allowed_in": "infrared", "gruneisen_parameter": 0.81, "slope_cm-1_per_GPa": 2.1, "kinetic_energy_and_motion": "O 66%, Sc 34%"}, {"frequency_cm-1": 433, "symmetry": "Eu", "allowed_in": "infrared", "gruneisen_parameter": 1.12, "slope_cm-1_per_GPa": 3.1, "kinetic_energy_and_motion": "O 77%, Sc 22%; stretches Sc–O"}, {"frequency_cm-1": 435, "symmetry": "Ag", "allowed_in": "Raman", "gruneisen_parameter": 1.32, "slope_cm-1_per_GPa": 3.6, "kinetic_energy_and_motion": "O 97%; stretches Sc–O"}, {"frequency_cm-1": 451, "symmetry": "Eg", "allowed_in": "Raman", "gruneisen_parameter": 1.61, "slope_cm-1_per_GPa": 4.6, "kinetic_energy_and_motion": "O 95%"}, {"frequency_cm-1": 466, "symmetry": "Ag", "allowed_in": "Raman", "gruneisen_parameter": 0.71, "slope_cm-1_per_GPa": 2.1, "kinetic_energy_and_motion": "O 96%; stretches Sc–O"}, {"frequency_cm-1": 510, "symmetry": "Au", "allowed_in": "infrared", "gruneisen_parameter": 1.08, "slope_cm-1_per_GPa": 3.5, "kinetic_energy_and_motion": "O 98%; stretches Sc–O"}, {"frequency_cm-1": 531, "symmetry": "Ag", "allowed_in": "Raman", "gruneisen_parameter": 0.97, "slope_cm-1_per_GPa": 3.3, "kinetic_energy_and_motion": "O 95%; stretches Sc–O"}, {"frequency_cm-1": 539, "symmetry": "Eu", "allowed_in": "infrared", "gruneisen_parameter": 1.04, "slope_cm-1_per_GPa": 3.5, "kinetic_energy_and_motion": "O 98%; stretches Sc–O"}, {"frequency_cm-1": 574, "symmetry": "Eg", "allowed_in": "Raman", "gruneisen_parameter": 2.51, "slope_cm-1_per_GPa": 9.2, "kinetic_energy_and_motion": "O 99%"}, {"frequency_cm-1": 583, "symmetry": "Au", "allowed_in": "infrared", "gruneisen_parameter": 1.14, "slope_cm-1_per_GPa": 4.2, "kinetic_energy_and_motion": "O 99%; stretches Sc–O"}, {"frequency_cm-1": 594, "symmetry": "Eu", "allowed_in": "infrared", "gruneisen_parameter": 1.35, "slope_cm-1_per_GPa": 5.1, "kinetic_energy_and_motion": "O 97%"}, {"frequency_cm-1": 643, "symmetry": "Eg", "allowed_in": "Raman", "gruneisen_parameter": 1.03, "slope_cm-1_per_GPa": 4.2, "kinetic_energy_and_motion": "O 99%; stretches Sc–O"}, {"frequency_cm-1": 778, "symmetry": "Ag", "allowed_in": "Raman", "gruneisen_parameter": 1.47, "slope_cm-1_per_GPa": 7.2, "kinetic_energy_and_motion": "O 100%; stretches Ta–O and Sc–O"}], "bulk_modulus_GPa": 158, "percent_change_of_axes_for_1_percent_of_volume": {"a": 0.36, "c": 0.29}}, "structure": {"cell": {"a": 9.285, "c": 8.728}, "sites": [["Sc", "18f", 0.035, 0.2513, 0.642], ["Ta", "3a", 0, 0, 0], ["O", "18f", 0.0257, 0.1928, 0.8801], ["O", "18f", 0.0258, 0.2146, 0.394]], "relaxed_in": "r²SCAN", "starting_structure": "a calculated one from the Alexandria database"}, "ground_state": {"method": "r²SCAN", "program": "dft", "energy_above_hull_meV_per_atom": 67, "magnetic_order": "ferromagnetic", "kind_of_order_is_decided_in_this_method": false}, "notes_on_the_results": {"notes": ["The lines at 115, 120, 202, 277, 286 and 396 cm⁻¹ move too unevenly on the two sides to have a single slope. Squeezing and stretching give Grüneisen parameters of 9.14 and 4.62 at 115 cm⁻¹; 0.78 and −14.69 at 120 cm⁻¹; 2.63 and 1.52 at 202 cm⁻¹; 3.12 and 1.73 at 277 cm⁻¹; 4.65 and 1.75 at 286 cm⁻¹; 0.28 and 0.72 at 396 cm⁻¹. Any other figure for such a line is the mean of the two sides', and counts as no value.", "If it's really a metal, free electrons largely hide the infrared lines.", "A separate calculation of its harmonic spectrum, by frozen waves, found no imaginary mode at its own wavevectors.", "The remaining notes are on the crystal's structure and ground state.", "The magnetic order is undecided, since the lowest states are too close to rank with confidence.", "The ground state's Fermi level lies about 0.2 eV below a gap of about 4.5 eV, with 1 hole between them for every 19 atoms. The crystal's carriers and moments are those of holes in its anions' p bands. A functional without exact exchange spreads such holes too far, and so can a hybrid on the same symmetric structure. A real crystal would probably trap them, on single anions or in bonds between two, and not be a magnetic metal."]}, "run_times": {"this_property": ["r²SCAN relaxation in a fixed cell, 5 runs (19 atoms, 8×8×8 k-mesh, spin-polarised): from 40 s (3 steps) to 73 s (5 steps) on 16 vCPUs (AMD EPYC), summing to 4.7 min.", "r²SCAN finite-difference Γ-point phonons with their ground state, 3 runs (19 atoms, 8×8×8 k-mesh, spin-polarised): 36 to 43 min each on 16 vCPUs (AMD EPYC), summing to 2.0 h.", "Together these used 33 vCPU-hours."]}}